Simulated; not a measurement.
{"formula": "SrN2", "space_group": "C2/c", "property": "relaxed structure and formation energy", "method": {"name": "r²SCAN", "program": "dft", "known_error": "On compounds other than oxides and halides in our tests, it missed measured formation enthalpies by 0.06 eV per atom and volumes by 1.6% on average. Its competing phases and elements may have used any of our builds. Put on one zero, their energies agreed within 0.13 meV per atom in nine of ten, but about one magnetic run in fifty ended in another state."}, "notes": ["A learned potential took the relaxation's first steps, and DFT finished it. No distortion of lower symmetry was looked for, except any that an order of spins or orbitals brings, so the crystal may be unstable against one.", "The hull is built from a list of measured and predicted phases of these elements, in the same method. Most of those were relaxed by a learned potential and then loosely by DFT, which in a few left the potential's cell as it was.", "The states at the Fermi level are averaged over about 0.1 eV.", "The formation energy is relative to fcc Sr (ferromagnetic in r²SCAN, unlike the real metal; the moments lower that metal by about 8 meV per Sr atom) and N₂ molecules.", "r²SCAN makes azides too stable beside N₂. In our tests without dispersion, 11 metal azides all came out below their measured formation enthalpies (Gray and Waddington, 1956, Proc. R. Soc. Lond. A 235, 106), by 0.5 to 1.1 eV for each N₃ group. So an azide can seem stable though the real one would release energy by giving off N₂."], "caution": "Some of these results are doubtful; see the notes after them.", "values": {"formation_energy_eV_per_atom": -0.645, "energy_above_hull_meV_per_atom": 10, "cohesive_energy_eV_per_atom": 4.44, "band_gap_eV": 0.0, "states_at_fermi_level_per_eV_per_atom": 0.15, "unenhanced_sommerfeld_coefficient_mJ_per_K2_per_mol_of_atoms": 0.35, "density_g_per_cm3": 4.16, "volume_Å3_per_atom": 15.4, "magnetic_order": "antiferromagnetic", "kind_of_order_is_decided_in_this_method": true, "net_moment_μB_per_formula_unit": 0.0, "dimensions_of_bonding": 3, "is_polar": false, "nearest_neighbours_Å": {"N–N": 1.25, "Sr–N": 2.48}, "neighbours": {"Sr": "10 N at 2.48 to 2.85 Å", "N": "1 N at 1.25 Å and 5 Sr at 2.48 to 2.85 Å"}, "shortest_distances_of_other_pairs_Å": {"Sr–Sr": 3.8}, "lowest_mixture_of_other_formulas": [{"formula": "SrN", "space_group": "C2/m", "share_of_atoms": 0.533, "formation_energy_eV_per_atom": -0.679, "structure_is_from": "the Materials Project"}, {"formula": "Sr(N3)2", "space_group": "Fddd", "share_of_atoms": 0.467, "formation_energy_eV_per_atom": -0.23, "structure_is_from": "the Materials Project"}], "energy_above_that_mixture_meV_per_atom": -175}, "structure": {"cell": {"a": 6.672, "b": 4.159, "c": 6.892, "beta": 104.96}, "sites": [["Sr", "4e", 0, 0.1937, 0.25], ["N", "8f", 0.202, 0.3634, 0.9497]], "relaxed_in": "r²SCAN", "before_relaxation": {"source": "a calculated one from the Open Quantum Materials Database", "space_group": "C2/c", "cell": {"a": 6.631, "b": 4.133, "c": 6.827, "beta": 103.95}, "sites": [["Sr", "4e", 0, 0.1997, 0.25], ["N", "8f", 0.1996, 0.3611, 0.9492]]}}, "notes_on_the_results": {"notes": ["Through its 10 N, Sr shares faces with 6 Sr, and edges with 10 Sr.", "The crystal lies 10 meV per atom above another structure of this formula, a measured one (COD 1534678) in space group I4/mmm. That structure has a formation energy of −0.654 eV per atom and 15.4 Å³ per atom, and is listed with 3 atoms in its primitive cell. On its own mesh of k-points, that structure's gap is 0.1 eV in r²SCAN (a full calculation may find another magnetic order, and a gap that differs by about 1 eV).", "The relaxed crystal is itself among the listed phases, one built by analogy with a form of BaN₂.", "Only some starts reach its moments, and DFT often gives such a metal moments that the real one lacks, so this one's may not be real.", "Its electrons could fill whole bands, but these overlap the next by at least 1.18 eV."]}, "run_times": {"relaxation_and_ground_state": ["The learned potential PET-MAD, first guess at the structure, which DFT may not use (6 atoms): 12 s on 4 vCPUs (AMD EPYC).", "r²SCAN single point, 7 runs (6 atoms): from 5 s (405 k-points, light settings) to 11 s (1,014 k-points) on 4 vCPUs (AMD EPYC), summing to 47 s.", "r²SCAN single point, 8 runs: from 8 s (12 atoms, 200 k-points, spin-polarised, light settings) to 20 s (12 atoms, 504 k-points, spin-polarised) on 16 vCPUs (AMD EPYC), summing to 94 s.", "r²SCAN relaxation, 6 runs: from 7 s (6 atoms, 1,014 k-points, 5 steps) to 35 s (12 atoms, 504 k-points, spin-polarised, 5 steps) on 16 vCPUs (AMD EPYC), summing to 2.2 min.", "r²SCAN single point with band energies (12 atoms, 504 k-points, bands at 610 k-points, spin-polarised): 39 s on 16 vCPUs (AMD EPYC).", "Together these used 74 vCPU-minutes."]}}